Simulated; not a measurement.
{"formula": "Ba3Sb2O", "space_group": "Pbam", "property": "surface energy and band edges", "of": {"face": "(1 1 0)", "terminations": ["Ba, with Ba at 0.28 Å and Sb at 0.65 Å beneath it as cut", "Ba, with Ba at 0.51 Å and Sb at 0.61 Å beneath it as cut"]}, "method": {"name": "r²SCAN+rVV10 on a slab, with HSE06 for the band edges that are marked so", "program": "dft", "known_error": "In our tests on ten faces, ionisation energies were on average 0.4 eV off in HSE06 and 0.8 in r²SCAN, and up to 1.1 and 1.7 too low (MgO), and seven faces' affinities 0.3 and 0.4 eV off on average, and up to 0.9 and 1.2; the surface energy is untested."}, "notes": ["The band edges are the crystal's own, and leave out the face's states in the gap, which either side may hold.", "The cut breaks 13.3 Ba–Sb (3.46 to 3.76 Å) and 2.2 Ba–O (2.52 Å) bonds per nm², for the two new faces together.", "The slab's two sides differ, so its energy and stress are their means, and any pair of numbers is in the order of the terminations.", "The slab is bare and stoichiometric. A learned potential (PET-OMat) chose its cut and starting positions, from which r²SCAN+rVV10 relaxed it, with its middle held. A reconstruction may have been missed.", "The values leave out spin–orbit coupling.", "The remaining notes are on the crystal's structure and ground state.", "Without spin–orbit coupling, a narrow gap in r²SCAN+rVV10 of a compound of Sb, Te, Hg or Tl can be too wide as well as too narrow."], "caution": "Some of these results are doubtful; see the notes after them.", "values": {"mean_surface_energy_J_per_m2": 0.67, "ionisation_energy_eV": [2.77, 2.78], "electron_affinity_eV": [2.1, 2.12], "ionisation_energy_hse06_eV": [2.83, 2.9], "electron_affinity_hse06_eV": [1.87, 1.95], "filled_surface_states_above_valence_top_eV": 0.35, "mean_tensile_surface_stress_averaged_over_directions_N_per_m": 0.2, "outer_atoms_move_out_from_slab_middle_A": [{"Ba": -0.69}, {"Ba": -0.51}]}, "structure": {"cell": {"a": 12.45, "b": 12.689, "c": 5.087}, "sites": [["Ba", "4g", 0.0289, 0.1734, 0], ["Ba", "4g", 0.1812, 0.5157, 0], ["Ba", "4h", 0.2445, 0.7391, 0.5], ["Sb", "4h", 0.0121, 0.3879, 0.5], ["Sb", "4h", 0.1121, 0.9785, 0.5], ["O", "4g", 0.2299, 0.1942, 0]], "relaxed_in": "r²SCAN+rVV10", "starting_structure": "a measured one from the Crystallography Open Database", "slab": {"atoms": 72, "thickness_A": 26.7, "surface_cell": {"a": 5.09, "b": 17.78, "gamma": 90.0}}}, "ground_state": {"method": "r²SCAN+rVV10", "program": "dft", "energy_above_hull_meV_per_atom": 0, "magnetic_order": "none"}, "notes_on_the_results": {"notes": ["Relaxing forms new Ba–O bonds of 2.39 Å in place of severed ones.", "It moves O atoms by up to 1.4 Å, so the values are of a face that has rearranged, and may no longer end as it was cut.", "Another cut of this face gives 0.74 J/m²."]}, "run_times": {"this_property": ["The learned potential PET-OMat, first guess at the structure, which DFT may not use (24 atoms): 14 s on 4 vCPUs (AMD EPYC).", "The learned potential PET-OMat, screening and relaxations of candidate slabs, 3 runs (at most 128 atoms): from 79 s (1 face) to 6.7 min (14 faces) on 16 vCPUs (AMD EPYC), summing to 10 min.", "r²SCAN+rVV10 relaxation in a fixed cell, 9 runs (cell with vacuum): from 29 s (24 atoms, 10 k-points, 5 steps) to 5.4 min (72 atoms, 10 k-points, 10 steps) on 16 vCPUs (AMD EPYC), summing to 19 min.", "r²SCAN+rVV10 single point, 24 runs: from 13 s (24 atoms, 54 k-points) to 9.1 min (96 atoms, 30 k-points, cell with vacuum) on 16 vCPUs (AMD EPYC), summing to 43 min.", "r²SCAN+rVV10 single point (24 atoms, 8 k-points, cell with vacuum): 40 s on 4 vCPUs (AMD EPYC).", "r²SCAN+rVV10 single point with band energies, 4 runs: from 12 s (24 atoms, 32 k-points, bands at 1 k-point) to 4.7 min (72 atoms, 12 k-points, bands at 18 k-points, cell with vacuum) on 16 vCPUs (AMD EPYC), summing to 9.1 min.", "HSE06 single point with band energies (24 atoms, 8 k-points, bands at 4 k-points): 33 s on 32 vCPUs (AMD EPYC).", "HSE06 single point, 4 runs (cell with vacuum): from 92 s (24 atoms, 8 k-points) to 9.3 min (48 atoms, 8 k-points) on 16 vCPUs (AMD EPYC), summing to 16 min.", "Together these used 26 vCPU-hours.", "These runs were for 5 cuts of its faces together."]}}